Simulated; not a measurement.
{"formula": "Cu2O(SeO3)", "space_group": "P2_13", "property": "orbital make-up of the electronic states", "method": {"name": "r²SCAN+U (U = 3 eV on Cu), with Löwdin's projections of the states", "program": "our DFT code", "known_error": "In our tests on eleven compounds of Cr to Ni, VASP's U, which acts on other orbitals than our DFT code's, gave the d states 1 to 9 points more of the valence edge, in one made the lowest empty state another band's, and moved the d states' centre up by up to 0.4 eV and the anion's p down by up to 0.6 in the five where those were compared, while another choice of orbitals often changes a share by 10 to 60% of itself."}, "notes": ["Our DFT code projects the states on free atoms' orbitals, made orthogonal by Löwdin's method, and our own script averages over energy, so counts and shares are approximate.", "A shell's centre is the mean energy of the middle 80% of its filled states, over all its element's atoms, and its marks are the means around their 10% and 90% points. Its count includes its share of the bonds, so a formally empty shell has one too.", "What a shell has below the lowest energy that is counted, as in the 2s bands of N, O and F, is left out, so its count can be short.", "Energies are from the valence-band top, and states are counted down to −12 eV. A shell may have gaps between its marks, so its centre is a mean and needn't be a level. Weight in a distant band can pull a mark far out, and the centre too.", "The U lowers the filled states of the shell that it acts on and raises the empty ones, so these figures depend on its size.", "The shares of the highest filled and the lowest empty state are means over any states that are degenerate with them. Those within 0.3 eV can differ, since a flatter band nearby can outweigh that state.", "The rest of the states lies in shells that aren't named, such as most elements' outer s, or in no orbital, as between the atoms. Most metals' empty p shells aren't projected on, so their neighbours' counts and shares take in part of that weight.", "These states are calculated without spin–orbit coupling, which would split Se 4p.", "The remaining notes are on the crystal's structure and ground state.", "In our tests on ten oxides and oxychlorides of divalent Cu, the gap in r²SCAN with a U missed measured ones by 0.4 eV on average, and was from 1.0 too narrow to 0.4 too wide.", "r²SCAN+U can choose the wrong magnetic order, or give one to a crystal that really has none."], "caution": "The crystal's structure or ground state is in some doubt; see the notes after the results.", "values": {"filled_shells": {"Cu 3d": {"electrons_per_atom": 9.2, "centre_eV": -3.24, "lower_mark_eV": -5.4, "upper_mark_eV": -1.3}, "Se 4p": {"electrons_per_atom": 2.1, "centre_eV": -5.15, "lower_mark_eV": -7.0, "upper_mark_eV": -1.5}, "O 2p": {"electrons_per_atom": 5.0, "centre_eV": -3.2, "lower_mark_eV": -6.7, "upper_mark_eV": -0.7}}, "shares_within_0.3_eV_of_the_valence_band_top_percent": {"O 2p": 67, "Cu 3d": 22, "Se 4p": 4, "the rest": 7}, "shares_within_0.3_eV_of_the_conduction_band_bottom_percent": {"Cu 3d": 63, "O 2p": 26, "Se 4p": 3, "the rest": 7}, "shares_of_the_highest_filled_state_percent": {"O 2p": 68, "Cu 3d": 21, "Se 4p": 5, "the rest": 6}, "shares_of_the_lowest_empty_state_percent": {"Cu 3d": 65, "O 2p": 24, "Se 4p": 3, "the rest": 8}, "other_spins_edge_below_the_valence_band_top_eV": 0.2, "other_spins_edge_above_the_conduction_band_bottom_eV": 0.03, "top_and_bottom_have_opposite_spins": false}, "structure": {"cell": {"a": 8.938}, "sites": [["Cu", "4a", 0.3637, 0.3637, 0.3637], ["Cu", "12b", 0.1161, 0.3774, 0.1277], ["Se", "4a", 0.0385, 0.0385, 0.0385], ["Se", "4a", 0.7912, 0.7912, 0.7912], ["O", "4a", 0.2392, 0.2392, 0.2392], ["O", "4a", 0.4872, 0.4872, 0.4872], ["O", "12b", 0.0188, 0.2824, 0.7321], ["O", "12b", 0.0209, 0.7184, 0.4375]], "relaxed_in": "r²SCAN+U (U = 3 eV on Cu)", "starting_structure": "a calculated one from the Materials Project"}, "ground_state": {"method": "r²SCAN+U", "program": "our DFT code", "energy_above_hull_meV_per_atom": 2, "magnetic_order": "ferrimagnetic"}, "notes_on_the_results": {"notes": ["The remaining notes are on the crystal's structure and ground state.", "The electrons with a U may settle in several states, and this is the lowest that a search found in this cell."]}, "run_times": {"this_property": ["Our DFT code, r²SCAN+U single point with density of states (56 atoms, 3×3×3 k-mesh, 7×7×7 k-mesh for the density of states, spin-polarised): 6.4 min on 16 vCPUs (AMD EPYC)."]}}